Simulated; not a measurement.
{"formula": "MgTa2O6", "space_group": "Pbcn", "property": "shifts of the vibrations at Γ with pressure", "method": {"name": "harmonic modes at Γ, from force constants by perturbation theory in r²SCAN, in cells with 2% less and more volume, with the shape and atoms relaxed", "program": "The DFT code, with our own scripts for the modes and their slopes", "known_error": "In our tests on 14 insulators without moments, half of 62 measured slopes, all under 10 cm⁻¹ per GPa, were met within 0.4, and nine in ten within 1.1."}, "notes": ["A Grüneisen parameter is −d ln ν/d ln V, and a slope is that times the frequency over the bulk modulus, both at zero pressure and 0 K.", "In our tests, two codes' Grüneisen parameters differed by up to 0.15 for lines above 170 cm⁻¹, and mostly by up to 0.4 for those from 90 to 150, and none under 90 was compared. For a line near 90 cm⁻¹ that pressure softens fast, they were −5.9 and −4.4.", "Polar modes are taken at their transverse frequencies.", "The values leave out spin–orbit coupling.", "The remaining notes are on the crystal's structure and ground state.", "In a wide-gap oxide of Ti, V, Nb, Ta, Mo or W, the gap in r²SCAN is typically 0 to 15% below the measured edge of absorption, by our tests."], "structure": {"cell": {"a": 14.19, "b": 5.713, "c": 5.038}, "sites": [["Mg", "4c", 0, 0.1606, 0.25], ["Ta", "8d", 0.1598, 0.3215, 0.7424], ["O", "8d", 0.0793, 0.1155, 0.5902], ["O", "8d", 0.0962, 0.3952, 0.0712], ["O", "8d", 0.2442, 0.3745, 0.4176]], "relaxed_in": "r²SCAN", "starting_structure": "a guess, made by putting other elements into another crystal's structure, and relaxing or resizing it with learned potentials"}, "values": {"highest_mode_slope_cm-1_per_GPa": 3.9, "highest_mode_gruneisen_parameter": 0.67, "least_gruneisen_parameter_of_modes_from_50_cm-1": -0.9, "modes": [{"frequency_cm-1": 62, "symmetry": "B3g", "allowed_in": "Raman", "gruneisen_parameter": 2.1, "slope_cm-1_per_GPa": 0.8, "kinetic_energy_and_motion": "Ta 84%, O 16%"}, {"frequency_cm-1": 64, "symmetry": "Ag", "allowed_in": "Raman", "gruneisen_parameter": 1.3, "slope_cm-1_per_GPa": 0.6, "kinetic_energy_and_motion": "Ta 86%"}, {"frequency_cm-1": 83, "symmetry": "Au", "allowed_in": "neither Raman nor infrared", "gruneisen_parameter": 2.0, "slope_cm-1_per_GPa": 1.1, "kinetic_energy_and_motion": "Ta 75%, O 16%"}, {"frequency_cm-1": 98, "symmetry": "B2g", "allowed_in": "Raman", "gruneisen_parameter": 1.6, "slope_cm-1_per_GPa": 1.0, "kinetic_energy_and_motion": "Ta 85%, O 15%"}, {"frequency_cm-1": 102, "symmetry": "B3u", "allowed_in": "infrared", "gruneisen_parameter": 0.0, "slope_cm-1_per_GPa": 0.0, "kinetic_energy_and_motion": "Ta 74%, O 17%"}, {"frequency_cm-1": 112, "symmetry": "B2u", "allowed_in": "infrared", "gruneisen_parameter": 1.3, "slope_cm-1_per_GPa": 0.9, "kinetic_energy_and_motion": "Ta 94%"}, {"frequency_cm-1": 118, "symmetry": "B1g", "allowed_in": "Raman", "gruneisen_parameter": 1.8, "slope_cm-1_per_GPa": 1.4, "kinetic_energy_and_motion": "Ta 86%"}, {"frequency_cm-1": 119, "symmetry": "B3g", "allowed_in": "Raman", "gruneisen_parameter": 1.4, "slope_cm-1_per_GPa": 1.1, "kinetic_energy_and_motion": "Ta 93%"}, {"frequency_cm-1": 123, "symmetry": "B2g", "allowed_in": "Raman", "gruneisen_parameter": 0.4, "slope_cm-1_per_GPa": 0.3, "kinetic_energy_and_motion": "Ta 86%"}, {"frequency_cm-1": 137, "symmetry": "Ag", "allowed_in": "Raman", "gruneisen_parameter": 0.2, "slope_cm-1_per_GPa": 0.2, "kinetic_energy_and_motion": "Ta 85%"}, {"frequency_cm-1": 138, "symmetry": "B1u", "allowed_in": "infrared", "gruneisen_parameter": 0.4, "slope_cm-1_per_GPa": 0.4, "kinetic_energy_and_motion": "Ta 89%"}, {"frequency_cm-1": 157, "symmetry": "B1g", "allowed_in": "Raman", "gruneisen_parameter": 0.2, "slope_cm-1_per_GPa": 0.2, "kinetic_energy_and_motion": "Ta 84%, O 15%"}, {"frequency_cm-1": 161, "symmetry": "Au", "allowed_in": "neither Raman nor infrared", "gruneisen_parameter": 0.4, "slope_cm-1_per_GPa": 0.4, "kinetic_energy_and_motion": "Ta 91%"}, {"frequency_cm-1": 163, "symmetry": "B1u", "allowed_in": "infrared", "gruneisen_parameter": 1.1, "slope_cm-1_per_GPa": 1.1, "kinetic_energy_and_motion": "Ta 61%, O 29%"}, {"frequency_cm-1": 168, "symmetry": "B1g", "allowed_in": "Raman", "gruneisen_parameter": 0.5, "slope_cm-1_per_GPa": 0.5, "kinetic_energy_and_motion": "Ta 88%"}, {"frequency_cm-1": 177, "symmetry": "B2g", "allowed_in": "Raman", "gruneisen_parameter": 0.95, "slope_cm-1_per_GPa": 1.1, "kinetic_energy_and_motion": "Ta 86%"}, {"frequency_cm-1": 180, "symmetry": "Au", "allowed_in": "neither Raman nor infrared", "gruneisen_parameter": 0.45, "slope_cm-1_per_GPa": 0.5, "kinetic_energy_and_motion": "Ta 92%"}, {"frequency_cm-1": 182, "symmetry": "B3u", "allowed_in": "infrared", "gruneisen_parameter": 1.65, "slope_cm-1_per_GPa": 1.9, "kinetic_energy_and_motion": "Ta 86%"}, {"frequency_cm-1": 192, "symmetry": "Ag", "allowed_in": "Raman", "gruneisen_parameter": 0.73, "slope_cm-1_per_GPa": 0.9, "kinetic_energy_and_motion": "Ta 76%, O 24%"}, {"frequency_cm-1": 197, "symmetry": "B3g", "allowed_in": "Raman", "gruneisen_parameter": -0.02, "slope_cm-1_per_GPa": 0.0, "kinetic_energy_and_motion": "O 49%, Ta 47%"}, {"frequency_cm-1": 207, "symmetry": "B2u", "allowed_in": "infrared", "gruneisen_parameter": 0.04, "slope_cm-1_per_GPa": 0.1, "kinetic_energy_and_motion": "O 55%, Ta 41%"}, {"frequency_cm-1": 212, "symmetry": "B3u", "allowed_in": "infrared", "gruneisen_parameter": 0.16, "slope_cm-1_per_GPa": 0.2, "kinetic_energy_and_motion": "O 58%, Ta 21%, Mg 21%"}, {"frequency_cm-1": 216, "symmetry": "B3g", "allowed_in": "Raman", "gruneisen_parameter": 0.84, "slope_cm-1_per_GPa": 1.2, "kinetic_energy_and_motion": "O 58%, Ta 31%"}, {"frequency_cm-1": 221, "symmetry": "B2u", "allowed_in": "infrared", "gruneisen_parameter": 1.37, "slope_cm-1_per_GPa": 1.9, "kinetic_energy_and_motion": "Ta 44%, O 43%"}, {"frequency_cm-1": 221, "symmetry": "B1u", "allowed_in": "infrared", "gruneisen_parameter": 0.79, "slope_cm-1_per_GPa": 1.1, "kinetic_energy_and_motion": "O 45%, Ta 31%, Mg 24%"}, {"frequency_cm-1": 227, "symmetry": "B1u", "allowed_in": "infrared", "gruneisen_parameter": -0.8, "slope_cm-1_per_GPa": -1.2, "kinetic_energy_and_motion": "O 81%, Mg 19%"}, {"frequency_cm-1": 229, "symmetry": "B1g", "allowed_in": "Raman", "gruneisen_parameter": -0.9, "slope_cm-1_per_GPa": -1.3, "kinetic_energy_and_motion": "O 70%"}, {"frequency_cm-1": 238, "symmetry": "Ag", "allowed_in": "Raman", "gruneisen_parameter": 0.4, "slope_cm-1_per_GPa": 0.6, "kinetic_energy_and_motion": "O 87%"}, {"frequency_cm-1": 238, "symmetry": "B3u", "allowed_in": "infrared", "gruneisen_parameter": 0.18, "slope_cm-1_per_GPa": 0.3, "kinetic_energy_and_motion": "O 70%, Mg 29%"}, {"frequency_cm-1": 251, "symmetry": "Au", "allowed_in": "neither Raman nor infrared", "gruneisen_parameter": 0.79, "slope_cm-1_per_GPa": 1.3, "kinetic_energy_and_motion": "O 42%, Mg 39%, Ta 19%"}, {"frequency_cm-1": 253, "symmetry": "B1u", "allowed_in": "infrared", "gruneisen_parameter": 1.11, "slope_cm-1_per_GPa": 1.8, "kinetic_energy_and_motion": "O 80%"}, {"frequency_cm-1": 255, "symmetry": "B3u", "allowed_in": "infrared", "gruneisen_parameter": -0.41, "slope_cm-1_per_GPa": -0.7, "kinetic_energy_and_motion": "O 77%"}, {"frequency_cm-1": 264, "symmetry": "B1g", "allowed_in": "Raman", "gruneisen_parameter": 1.79, "slope_cm-1_per_GPa": 3.0, "kinetic_energy_and_motion": "Mg 62%, O 36%"}, {"frequency_cm-1": 265, "symmetry": "B3g", "allowed_in": "Raman", "gruneisen_parameter": 2.29, "slope_cm-1_per_GPa": 3.9, "kinetic_energy_and_motion": "Mg 75%, O 24%"}, {"frequency_cm-1": 266, "symmetry": "B2g", "allowed_in": "Raman", "gruneisen_parameter": 0.64, "slope_cm-1_per_GPa": 1.1, "kinetic_energy_and_motion": "O 86%"}, {"frequency_cm-1": 270, "symmetry": "B2u", "allowed_in": "infrared", "gruneisen_parameter": 2.0, "slope_cm-1_per_GPa": 3.5, "kinetic_energy_and_motion": "O 53%, Mg 42%"}, {"frequency_cm-1": 272, "symmetry": "Ag", "allowed_in": "Raman", "gruneisen_parameter": 1.48, "slope_cm-1_per_GPa": 2.6, "kinetic_energy_and_motion": "O 54%, Mg 35%"}, {"frequency_cm-1": 287, "symmetry": "B2g", "allowed_in": "Raman", "gruneisen_parameter": 0.7, "slope_cm-1_per_GPa": 1.3, "kinetic_energy_and_motion": "O 55%, Mg 41%"}, {"frequency_cm-1": 287, "symmetry": "B3g", "allowed_in": "Raman", "gruneisen_parameter": -0.11, "slope_cm-1_per_GPa": -0.2, "kinetic_energy_and_motion": "O 98%"}, {"frequency_cm-1": 289, "symmetry": "Au", "allowed_in": "neither Raman nor infrared", "gruneisen_parameter": 0.95, "slope_cm-1_per_GPa": 1.8, "kinetic_energy_and_motion": "O 68%, Mg 29%"}, {"frequency_cm-1": 300, "symmetry": "Ag", "allowed_in": "Raman", "gruneisen_parameter": 0.28, "slope_cm-1_per_GPa": 0.5, "kinetic_energy_and_motion": "O 90%"}, {"frequency_cm-1": 307, "symmetry": "B2u", "allowed_in": "infrared", "gruneisen_parameter": 0.58, "slope_cm-1_per_GPa": 1.1, "kinetic_energy_and_motion": "O 74%, Mg 19%"}, {"frequency_cm-1": 308, "symmetry": "B1u", "allowed_in": "infrared", "gruneisen_parameter": 0.63, "slope_cm-1_per_GPa": 1.3, "kinetic_energy_and_motion": "O 87%"}, {"frequency_cm-1": 317, "symmetry": "Ag", "allowed_in": "Raman", "gruneisen_parameter": 2.01, "slope_cm-1_per_GPa": 4.1, "kinetic_energy_and_motion": "O 62%, Mg 32%"}, {"frequency_cm-1": 318, "symmetry": "B2g", "allowed_in": "Raman", "gruneisen_parameter": 0.64, "slope_cm-1_per_GPa": 1.3, "kinetic_energy_and_motion": "O 75%, Mg 22%"}, {"frequency_cm-1": 321, "symmetry": "B1g", "allowed_in": "Raman", "gruneisen_parameter": 0.93, "slope_cm-1_per_GPa": 1.9, "kinetic_energy_and_motion": "O 91%"}, {"frequency_cm-1": 325, "symmetry": "Au", "allowed_in": "neither Raman nor infrared", "gruneisen_parameter": 1.16, "slope_cm-1_per_GPa": 2.4, "kinetic_energy_and_motion": "O 83%, Mg 16%"}, {"frequency_cm-1": 328, "symmetry": "B2u", "allowed_in": "infrared", "gruneisen_parameter": 1.02, "slope_cm-1_per_GPa": 2.2, "kinetic_energy_and_motion": "O 76%, Ta 17%"}, {"frequency_cm-1": 328, "symmetry": "B3u", "allowed_in": "infrared", "gruneisen_parameter": 2.95, "slope_cm-1_per_GPa": 6.2, "kinetic_energy_and_motion": "Mg 71%, O 25%"}, {"frequency_cm-1": 332, "symmetry": "B3g", "allowed_in": "Raman", "gruneisen_parameter": 1.18, "slope_cm-1_per_GPa": 2.5, "kinetic_energy_and_motion": "O 67%, Ta 23%"}, {"frequency_cm-1": 333, "symmetry": "B1g", "allowed_in": "Raman", "gruneisen_parameter": 1.69, "slope_cm-1_per_GPa": 3.6, "kinetic_energy_and_motion": "O 63%, Mg 35%"}, {"frequency_cm-1": 341, "symmetry": "B2g", "allowed_in": "Raman", "gruneisen_parameter": 2.29, "slope_cm-1_per_GPa": 5.0, "kinetic_energy_and_motion": "O 76%, Mg 23%"}, {"frequency_cm-1": 345, "symmetry": "B1u", "allowed_in": "infrared", "gruneisen_parameter": 1.67, "slope_cm-1_per_GPa": 3.7, "kinetic_energy_and_motion": "O 58%, Mg 37%"}, {"frequency_cm-1": 346, "symmetry": "Au", "allowed_in": "neither Raman nor infrared", "gruneisen_parameter": 0.43, "slope_cm-1_per_GPa": 1.0, "kinetic_energy_and_motion": "O 96%"}, {"frequency_cm-1": 358, "symmetry": "Ag", "allowed_in": "Raman", "gruneisen_parameter": 1.34, "slope_cm-1_per_GPa": 3.1, "kinetic_energy_and_motion": "O 84%, Mg 16%"}, {"frequency_cm-1": 364, "symmetry": "B3g", "allowed_in": "Raman", "gruneisen_parameter": 2.26, "slope_cm-1_per_GPa": 5.3, "kinetic_energy_and_motion": "Mg 76%, O 22%"}, {"frequency_cm-1": 374, "symmetry": "B3u", "allowed_in": "infrared", "gruneisen_parameter": 1.54, "slope_cm-1_per_GPa": 3.7, "kinetic_energy_and_motion": "O 67%, Mg 32%"}, {"frequency_cm-1": 383, "symmetry": "B1g", "allowed_in": "Raman", "gruneisen_parameter": 1.36, "slope_cm-1_per_GPa": 3.4, "kinetic_energy_and_motion": "Mg 62%, O 32%"}, {"frequency_cm-1": 397, "symmetry": "B1u", "allowed_in": "infrared", "gruneisen_parameter": 1.47, "slope_cm-1_per_GPa": 3.8, "kinetic_energy_and_motion": "O 58%, Mg 32%"}, {"frequency_cm-1": 406, "symmetry": "B3g", "allowed_in": "Raman", "gruneisen_parameter": 1.97, "slope_cm-1_per_GPa": 5.2, "kinetic_energy_and_motion": "O 79%, Mg 21%"}, {"frequency_cm-1": 410, "symmetry": "B3u", "allowed_in": "infrared", "gruneisen_parameter": 0.7, "slope_cm-1_per_GPa": 1.9, "kinetic_energy_and_motion": "O 84%"}, {"frequency_cm-1": 412, "symmetry": "Ag", "allowed_in": "Raman", "gruneisen_parameter": 1.0, "slope_cm-1_per_GPa": 2.7, "kinetic_energy_and_motion": "O 92%"}, {"frequency_cm-1": 415, "symmetry": "B2g", "allowed_in": "Raman", "gruneisen_parameter": 0.46, "slope_cm-1_per_GPa": 1.2, "kinetic_energy_and_motion": "O 97%"}, {"frequency_cm-1": 417, "symmetry": "B1g", "allowed_in": "Raman", "gruneisen_parameter": 1.85, "slope_cm-1_per_GPa": 5.0, "kinetic_energy_and_motion": "O 86%"}, {"frequency_cm-1": 422, "symmetry": "Au", "allowed_in": "neither Raman nor infrared", "gruneisen_parameter": 1.81, "slope_cm-1_per_GPa": 4.9, "kinetic_energy_and_motion": "O 96%"}, {"frequency_cm-1": 429, "symmetry": "B2u", "allowed_in": "infrared", "gruneisen_parameter": 1.47, "slope_cm-1_per_GPa": 4.1, "kinetic_energy_and_motion": "O 95%"}, {"frequency_cm-1": 446, "symmetry": "B1u", "allowed_in": "infrared", "gruneisen_parameter": 1.02, "slope_cm-1_per_GPa": 2.9, "kinetic_energy_and_motion": "O 60%, Mg 39%"}, {"frequency_cm-1": 449, "symmetry": "B3g", "allowed_in": "Raman", "gruneisen_parameter": 1.15, "slope_cm-1_per_GPa": 3.3, "kinetic_energy_and_motion": "O 92%; stretches Ta–O"}, {"frequency_cm-1": 452, "symmetry": "B2u", "allowed_in": "infrared", "gruneisen_parameter": 1.13, "slope_cm-1_per_GPa": 3.3, "kinetic_energy_and_motion": "O 93%"}, {"frequency_cm-1": 463, "symmetry": "B1g", "allowed_in": "Raman", "gruneisen_parameter": 1.22, "slope_cm-1_per_GPa": 3.7, "kinetic_energy_and_motion": "O 100%"}, {"frequency_cm-1": 469, "symmetry": "Au", "allowed_in": "neither Raman nor infrared", "gruneisen_parameter": 1.32, "slope_cm-1_per_GPa": 4.0, "kinetic_energy_and_motion": "O 97%"}, {"frequency_cm-1": 471, "symmetry": "B3g", "allowed_in": "Raman", "gruneisen_parameter": 1.01, "slope_cm-1_per_GPa": 3.1, "kinetic_energy_and_motion": "O 98%"}, {"frequency_cm-1": 474, "symmetry": "B3u", "allowed_in": "infrared", "gruneisen_parameter": 1.3, "slope_cm-1_per_GPa": 4.0, "kinetic_energy_and_motion": "O 96%"}, {"frequency_cm-1": 477, "symmetry": "B2g", "allowed_in": "Raman", "gruneisen_parameter": 1.14, "slope_cm-1_per_GPa": 3.5, "kinetic_energy_and_motion": "O 96%"}, {"frequency_cm-1": 481, "symmetry": "B2u", "allowed_in": "infrared", "gruneisen_parameter": 1.18, "slope_cm-1_per_GPa": 3.6, "kinetic_energy_and_motion": "O 99%; stretches Ta–O"}, {"frequency_cm-1": 514, "symmetry": "B3u", "allowed_in": "infrared", "gruneisen_parameter": 1.25, "slope_cm-1_per_GPa": 4.2, "kinetic_energy_and_motion": "O 94%; stretches Ta–O"}, {"frequency_cm-1": 524, "symmetry": "B2g", "allowed_in": "Raman", "gruneisen_parameter": 1.09, "slope_cm-1_per_GPa": 3.7, "kinetic_energy_and_motion": "O 99%; stretches Ta–O"}, {"frequency_cm-1": 528, "symmetry": "Ag", "allowed_in": "Raman", "gruneisen_parameter": 1.16, "slope_cm-1_per_GPa": 4.0, "kinetic_energy_and_motion": "O 99%; stretches Ta–O"}, {"frequency_cm-1": 531, "symmetry": "B1g", "allowed_in": "Raman", "gruneisen_parameter": 1.66, "slope_cm-1_per_GPa": 5.7, "kinetic_energy_and_motion": "O 96%; stretches Ta–O"}, {"frequency_cm-1": 535, "symmetry": "B1u", "allowed_in": "infrared", "gruneisen_parameter": 1.04, "slope_cm-1_per_GPa": 3.6, "kinetic_energy_and_motion": "O 99%; stretches Ta–O"}, {"frequency_cm-1": 544, "symmetry": "Ag", "allowed_in": "Raman", "gruneisen_parameter": 1.25, "slope_cm-1_per_GPa": 4.4, "kinetic_energy_and_motion": "O 97%; stretches Ta–O"}, {"frequency_cm-1": 545, "symmetry": "B1u", "allowed_in": "infrared", "gruneisen_parameter": 1.52, "slope_cm-1_per_GPa": 5.3, "kinetic_energy_and_motion": "O 88%; stretches Ta–O"}, {"frequency_cm-1": 558, "symmetry": "Au", "allowed_in": "neither Raman nor infrared", "gruneisen_parameter": 1.44, "slope_cm-1_per_GPa": 5.2, "kinetic_energy_and_motion": "O 97%; stretches Ta–O"}, {"frequency_cm-1": 572, "symmetry": "B3u", "allowed_in": "infrared", "gruneisen_parameter": 0.83, "slope_cm-1_per_GPa": 3.1, "kinetic_energy_and_motion": "O 93%; stretches Ta–O"}, {"frequency_cm-1": 596, "symmetry": "B1g", "allowed_in": "Raman", "gruneisen_parameter": 1.16, "slope_cm-1_per_GPa": 4.5, "kinetic_energy_and_motion": "O 98%; stretches Ta–O"}, {"frequency_cm-1": 601, "symmetry": "Au", "allowed_in": "neither Raman nor infrared", "gruneisen_parameter": 1.14, "slope_cm-1_per_GPa": 4.4, "kinetic_energy_and_motion": "O 97%; stretches Ta–O"}, {"frequency_cm-1": 622, "symmetry": "B3g", "allowed_in": "Raman", "gruneisen_parameter": 1.27, "slope_cm-1_per_GPa": 5.1, "kinetic_energy_and_motion": "O 98%; stretches Ta–O"}, {"frequency_cm-1": 629, "symmetry": "B2g", "allowed_in": "Raman", "gruneisen_parameter": 1.02, "slope_cm-1_per_GPa": 4.1, "kinetic_energy_and_motion": "O 92%; stretches Ta–O"}, {"frequency_cm-1": 633, "symmetry": "B1u", "allowed_in": "infrared", "gruneisen_parameter": 1.01, "slope_cm-1_per_GPa": 4.1, "kinetic_energy_and_motion": "O 95%; stretches Ta–O"}, {"frequency_cm-1": 636, "symmetry": "B2u", "allowed_in": "infrared", "gruneisen_parameter": 1.28, "slope_cm-1_per_GPa": 5.2, "kinetic_energy_and_motion": "O 98%; stretches Ta–O"}, {"frequency_cm-1": 652, "symmetry": "Ag", "allowed_in": "Raman", "gruneisen_parameter": 0.98, "slope_cm-1_per_GPa": 4.1, "kinetic_energy_and_motion": "O 95%; stretches Ta–O"}, {"frequency_cm-1": 688, "symmetry": "Au", "allowed_in": "neither Raman nor infrared", "gruneisen_parameter": 0.85, "slope_cm-1_per_GPa": 3.8, "kinetic_energy_and_motion": "O 94%; stretches Ta–O"}, {"frequency_cm-1": 696, "symmetry": "B1g", "allowed_in": "Raman", "gruneisen_parameter": 0.8, "slope_cm-1_per_GPa": 3.6, "kinetic_energy_and_motion": "O 95%; stretches Ta–O"}, {"frequency_cm-1": 718, "symmetry": "B3u", "allowed_in": "infrared", "gruneisen_parameter": 0.86, "slope_cm-1_per_GPa": 4.0, "kinetic_energy_and_motion": "O 90%; stretches Ta–O"}, {"frequency_cm-1": 723, "symmetry": "B2u", "allowed_in": "infrared", "gruneisen_parameter": 0.75, "slope_cm-1_per_GPa": 3.5, "kinetic_energy_and_motion": "O 93%; stretches Ta–O"}, {"frequency_cm-1": 735, "symmetry": "B3g", "allowed_in": "Raman", "gruneisen_parameter": 0.72, "slope_cm-1_per_GPa": 3.4, "kinetic_energy_and_motion": "O 95%; stretches Ta–O"}, {"frequency_cm-1": 825, "symmetry": "B2g", "allowed_in": "Raman", "gruneisen_parameter": 0.71, "slope_cm-1_per_GPa": 3.8, "kinetic_energy_and_motion": "O 95%; stretches Ta–O"}, {"frequency_cm-1": 829, "symmetry": "Au", "allowed_in": "neither Raman nor infrared", "gruneisen_parameter": 0.71, "slope_cm-1_per_GPa": 3.8, "kinetic_energy_and_motion": "O 97%; stretches Ta–O"}, {"frequency_cm-1": 841, "symmetry": "B2u", "allowed_in": "infrared", "gruneisen_parameter": 0.63, "slope_cm-1_per_GPa": 3.5, "kinetic_energy_and_motion": "O 98%; stretches Ta–O"}, {"frequency_cm-1": 859, "symmetry": "B3u", "allowed_in": "infrared", "gruneisen_parameter": 0.69, "slope_cm-1_per_GPa": 3.8, "kinetic_energy_and_motion": "O 97%; stretches Ta–O"}, {"frequency_cm-1": 860, "symmetry": "B1g", "allowed_in": "Raman", "gruneisen_parameter": 0.81, "slope_cm-1_per_GPa": 4.5, "kinetic_energy_and_motion": "O 97%; stretches Ta–O"}, {"frequency_cm-1": 868, "symmetry": "B3g", "allowed_in": "Raman", "gruneisen_parameter": 0.76, "slope_cm-1_per_GPa": 4.2, "kinetic_energy_and_motion": "O 97%; stretches Ta–O"}, {"frequency_cm-1": 882, "symmetry": "B1u", "allowed_in": "infrared", "gruneisen_parameter": 0.67, "slope_cm-1_per_GPa": 3.8, "kinetic_energy_and_motion": "O 91%; stretches Ta–O"}, {"frequency_cm-1": 910, "symmetry": "Ag", "allowed_in": "Raman", "gruneisen_parameter": 0.67, "slope_cm-1_per_GPa": 3.9, "kinetic_energy_and_motion": "O 94%; stretches Ta–O"}, {"frequency_cm-1": 912, "symmetry": "B2g", "allowed_in": "Raman", "gruneisen_parameter": 0.67, "slope_cm-1_per_GPa": 3.9, "kinetic_energy_and_motion": "O 94%; stretches Ta–O"}], "bulk_modulus_GPa": 155, "percent_change_of_axes_for_1_percent_of_volume": {"a": 0.32, "b": 0.41, "c": 0.27}}, "measured": ["Measured on MgTa2O6 (P42/mnm): bulk modulus 205.8 GPa (powder, high-pressure synchrotron X-ray diffraction)."], "ground_state": {"method": "r²SCAN", "program": "dft", "energy_above_hull_meV_per_atom": 0, "magnetic_order": "none"}, "notes_on_the_results": {"notes": ["A separate calculation of its harmonic spectrum, by frozen waves, found no imaginary mode at its own wavevectors."]}, "run_times": {"this_property": ["r²SCAN relaxation in a fixed cell, 6 runs (36 atoms, 100 k-points): from 24 s (3 steps) to 44 s (5 steps) on 16 vCPUs (AMD EPYC), summing to 3.2 min.", "r²SCAN DFPT Γ-point phonons with their ground state, 3 runs (36 atoms, 24 k-points): 56 to 70 s each on 16 vCPUs (AMD EPYC), summing to 3.2 min.", "Together these used 1.7 vCPU-hours."]}}